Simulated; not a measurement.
{"formula": "CaHf15O31", "space_group": "P1", "property": "effective masses", "method": {"name": "r²SCAN without spin–orbit coupling or phonons, as the bare bands' conductivity masses, averaged over each edge's carriers at 300 K", "program": "The DFT code and BoltzTraP2 26.3.1"}, "notes": ["A carrier's mass is the harmonic mean over directions.", "The distance to the next band is the least at one k-point, among the states within 0.1 eV of the edge.", "A density-of-states mass gives the effective density of states at 300 K, and can lie under the conductivity mass where a band isn't parabolic.", "The calculated cell is nearly 4 copies of a smaller one. That folds the bands, so the next band can be the same one, brought from another wavevector.", "The remaining notes are on the crystal's structure and ground state.", "The gap in r²SCAN is typically 20 to 30% too narrow, by our tests."], "caution": "Some of these results are doubtful; see the notes after them.", "values": {"electron_mass_mₑ": 4.0, "electron_masses_by_direction_mₑ": {"normal to the ac plane": 2.1, "at 4° from a": 4.6, "at 4° from the normal to the ab plane": 20}, "electron_density_of_states_mass_mₑ": 3.3, "effective_density_of_conduction_states_at_300_K_per_cm3": 1.5e+20, "distance_to_the_next_conduction_band_eV": 0.87, "hole_mass_mₑ": 3.2, "hole_masses_by_direction_mₑ": {"at 13° from [110]": 1.4, "at 13° from [1−10]": 6.3, "at 2° from the normal to the ab plane": 13}, "hole_density_of_states_mass_mₑ": 3.5, "effective_density_of_valence_states_at_300_K_per_cm3": 1.6e+20, "distance_to_the_next_valence_band_eV": 0.01}, "structure": {"cell": {"a": 7.315, "b": 7.329, "c": 10.08, "alpha": 89.95, "beta": 89.8, "gamma": 88.29}, "sites": [["Ca", "1a", 0.001, 0.0005, 0.0015], ["Hf", "1a", 0.0046, 0.0034, 0.5029], ["Hf", "1a", 0.2135, 0.7297, 0.2317], ["Hf", "1a", 0.2194, 0.7238, 0.7353], ["Hf", "1a", 0.2451, 0.259, 0.2308], ["Hf", "1a", 0.2482, 0.2575, 0.738], ["Hf", "1a", 0.4645, 0.9795, 0.0048], ["Hf", "1a", 0.4688, 0.9739, 0.5008], ["Hf", "1a", 0.4933, 0.507, 0.4924], ["Hf", "1a", 0.4977, 0.5135, 0.0029], ["Hf", "1a", 0.7039, 0.2452, 0.7256], ["Hf", "1a", 0.7159, 0.2257, 0.2333], ["Hf", "1a", 0.7436, 0.7317, 0.7307], ["Hf", "1a", 0.7486, 0.7597, 0.233], ["Hf", "1a", 0.9639, 0.478, 0.0063], ["Hf", "1a", 0.9716, 0.4703, 0.4952], ["O", "1a", 0.0799, 0.2611, 0.8914], ["O", "1a", 0.0995, 0.2424, 0.4059], ["O", "1a", 0.2185, 0.477, 0.6013], ["O", "1a", 0.2281, 0.4875, 0.0935], ["O", "1a", 0.2331, 0.8787, 0.4065], ["O", "1a", 0.2466, 0.0006, 0.1441], ["O", "1a", 0.247, 1.0012, 0.6396], ["O", "1a", 0.2563, 0.8699, 0.8979], ["O", "1a", 0.3368, 0.4997, 0.332], ["O", "1a", 0.3542, 0.4969, 0.8299], ["O", "1a", 0.472, 0.7232, 0.6334], ["O", "1a", 0.4731, 0.7336, 0.137], ["O", "1a", 0.4762, 0.1353, 0.338], ["O", "1a", 0.4895, 0.257, 0.0986], ["O", "1a", 0.4878, 0.1397, 0.8371], ["O", "1a", 0.4926, 0.2529, 0.594], ["O", "1a", 0.5959, 0.7474, 0.4049], ["O", "1a", 0.6164, 0.7632, 0.9047], ["O", "1a", 0.7136, 0.9864, 0.1091], ["O", "1a", 0.7222, 0.9802, 0.6365], ["O", "1a", 0.7285, 0.3944, 0.8949], ["O", "1a", 0.7275, 0.384, 0.3998], ["O", "1a", 0.733, 0.5025, 0.1358], ["O", "1a", 0.7417, 0.4954, 0.6304], ["O", "1a", 0.8361, 0.999, 0.3455], ["O", "1a", 0.9658, 0.2226, 0.6389], ["O", "1a", 0.9754, 0.6582, 0.8412], ["O", "1a", 0.9762, 0.2538, 0.1487], ["O", "1a", 0.9784, 0.6364, 0.3401], ["O", "1a", 0.9869, 0.7377, 0.1091], ["O", "1a", 0.9883, 0.7494, 0.6005]], "relaxed_in": "r²SCAN", "starting_structure": "a calculated one from the Open Quantum Materials Database"}, "ground_state": {"method": "r²SCAN", "program": "dft", "energy_above_hull_meV_per_atom": 62, "magnetic_order": "none"}, "notes_on_the_results": {"on_the_method": {"known_error": "We have no test on bands as narrow as its electrons' and holes', whose masses depend strongly on the functional, and whose real carriers often hop as small polarons."}}, "run_times": {"this_property": ["r²SCAN single point with band energies, 5 runs (47 atoms, 24 k-points): from 47 s (bands at 50 k-points) to 7.9 min (bands at 320 k-points) on 16 vCPUs, summing to 19 min.", "BoltzTraP2, band interpolation and Boltzmann transport (47 atoms, 10 bands, 561 irreducible k-points): 7 s on 4 vCPUs (AMD EPYC).", "Together these used 5.1 vCPU-hours."]}}